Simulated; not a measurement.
{"material": "amorphous Si₆₀Ca₄₀ oxide", "nominal_atomic_percent": {"Ca": 15.38, "O": 61.54, "Si": 23.08}, "how_its_cells_were_made": "The learned potential PET-MAD-S 1.6 cooled 6 melts of about 100 atoms (starting temperature 3500 to 4300 K) at 76 to 94 K/ps, with its pressure corrected to DFT's, to 45% of their starting temperature, and then to 300 K in a few ps. VASP, in r²SCAN+rVV10 without spin, then relaxed each glass's atoms and volume at 0 K. Springs kept the hot anions from pairing. So fast a quench leaves more disorder than a real glass has, and the composition may really crystallise or unmix.", "cell": "Number 4 of 6. One cell's values scatter about the glass's.", "atoms_in_the_cell": {"Ca": 15, "O": 61, "Si": 23}, "structure": {"method": "A learned potential's quench, last relaxed in r²SCAN+rVV10 by our DFT code.", "cubic_cell_side_angstrom": 10.984, "positions_angstrom": {"Ca": [[6.92, 7.57, 7.14], [9.0, 0.03, 8.26], [7.86, 5.29, 10.4], [1.74, 1.92, 6.38], [2.93, 6.84, 5.51], [2.35, 2.91, 0.99], [9.88, 2.24, 0.88], [1.39, 9.17, 8.28], [2.6, 9.84, 5.09], [5.43, 4.96, 2.61], [5.0, 4.39, 6.68], [6.71, 8.63, 10.75], [8.07, 1.88, 3.77], [5.12, 10.82, 7.88], [0.02, 4.43, 3.92]], "O": [[5.48, 9.44, 2.17], [1.88, 3.55, 4.77], [5.85, 4.29, 8.93], [8.36, 10.54, 4.5], [5.45, 0.79, 0.89], [3.67, 5.58, 9.89], [10.33, 6.44, 6.62], [7.89, 7.44, 9.24], [10.63, 4.01, 7.54], [9.71, 4.38, 0.15], [1.17, 8.39, 6.12], [2.97, 7.63, 8.98], [4.01, 3.05, 10.36], [1.01, 0.73, 1.76], [4.69, 6.67, 7.14], [6.23, 7.15, 3.18], [0.84, 0.42, 7.94], [0.78, 6.47, 4.46], [4.46, 2.75, 4.84], [3.23, 3.03, 7.77], [6.14, 9.14, 4.79], [7.07, 2.37, 10.22], [10.25, 1.96, 3.3], [6.98, 5.61, 5.95], [5.47, 8.59, 8.82], [10.05, 6.21, 9.12], [7.68, 6.72, 1.12], [10.95, 6.45, 1.43], [7.02, 3.89, 3.83], [7.32, 10.74, 10.28], [10.49, 10.26, 3.21], [4.29, 0.52, 3.33], [9.77, 8.37, 5.02], [3.2, 10.41, 1.23], [9.8, 8.25, 10.87], [1.2, 7.47, 10.33], [9.04, 4.02, 5.47], [10.19, 1.17, 9.92], [7.24, 10.05, 6.91], [6.27, 0.81, 4.98], [10.01, 8.89, 8.34], [4.04, 5.17, 4.64], [6.15, 1.94, 7.66], [3.81, 0.52, 5.96], [9.36, 1.72, 6.71], [0.95, 8.99, 1.43], [1.67, 2.17, 9.83], [3.69, 0.7, 9.18], [8.53, 5.99, 3.7], [3.61, 9.07, 7.02], [1.35, 0.63, 4.48], [0.55, 3.88, 1.8], [1.27, 10.57, 10.37], [3.82, 8.25, 3.93], [7.91, 1.38, 1.51], [5.72, 4.87, 0.43], [1.48, 5.82, 8.16], [1.41, 5.04, 10.65], [8.15, 3.66, 8.14], [8.49, 8.54, 2.79], [3.57, 3.68, 2.58]], "Si": [[6.79, 2.9, 8.7], [3.34, 3.8, 4.16], [4.78, 4.48, 10.21], [4.67, 1.16, 4.8], [2.17, 6.25, 9.64], [1.61, 10.39, 0.95], [6.98, 1.02, 0.24], [7.83, 7.06, 2.65], [0.28, 0.72, 3.32], [10.89, 5.58, 7.87], [9.33, 9.39, 3.87], [0.22, 7.8, 0.58], [7.8, 4.92, 4.79], [4.62, 10.83, 1.88], [0.12, 4.97, 0.68], [3.23, 2.2, 9.13], [4.21, 7.95, 8.02], [7.0, 10.37, 5.39], [9.47, 7.77, 9.32], [0.7, 0.89, 9.46], [9.26, 3.26, 6.97], [0.04, 7.43, 5.5], [5.33, 8.48, 3.52]]}}, "density": {"method": "The volume that VASP's r²SCAN+rVV10 gave after the learned potential's quench.", "known_error": "It was 4% from the measured density (root mean square) in 45 oxide glasses and dense films.", "g_per_cm3": 2.79}, "thermal_conductivity": {"method": "Calculated by the harmonic theory of Allen and Feldman, in r²SCAN+rVV10 without spin, by our plane-wave PAW DFT code. That relaxed the cell's atoms again at its volume, to 0.003 eV/Å, and found its force constants by perturbation theory, at 500 eV and Γ. They were interpolated to 4×4×4 wavevectors, with the long-ranged forces of the Born charges. A mode's diffusivity sums its couplings to the others by the heat flux, and we gave that sum's delta function a Gaussian's standard deviation of 1.3 meV, which is four spacings of the lower half of the modes. The modes have Bose–Einstein statistics, and the structure is frozen at every temperature. Anharmonicity, the long free paths of sound waves, any electrons' heat and a film's interfaces are left out.", "known_error": "It usually reads low, and it failed its check on films. For about 55 bulk oxide glasses at room temperature, it gave a median 0.8 of the measured value, and 0.65 to 1.1 for eight in ten. About a quarter of those were measured as diffusivities, which we multiplied by our own heat capacities. For 19 oxide and nitride films the median was 0.8 too, but that range was 0.5 to 1.6, and it predicted the changes between one laboratory's films no better than assuming none. In–Zn and In–Ga–Zn oxides read 0.45 to 0.75, and no oxide of Hf or Zr could be checked. Other temperatures are nearly unchecked, and the cold values can be much lower still, as Si₃N₄'s was at 100 K.", "at_300_k_w_per_m_k": 0.829, "along_x_y_and_z_at_300_k_w_per_m_k": [0.862, 0.878, 0.749], "by_temperature_w_per_m_k": {"100 K": 0.452, "150 K": 0.609, "200 K": 0.71, "250 K": 0.779, "300 K": 0.829, "400 K": 0.896, "500 K": 0.937, "600 K": 0.964}}, "dielectric_response": {"method": "Perturbation theory in r²SCAN+rVV10 by our DFT code, on a shifted 2×2×2 mesh, with the ions' part from the harmonic modes at Γ. One soft mode can dominate that part in a cell.", "known_error": "These weren't themselves checked against measurements. In 356 oxide cells both constants were a median 2% above those of a method in VASP, whose static constant erred by about 25% against measured oxides. That one was 1.6 to 1.8 times too high for five of nine films with much La or Zr, and only 0.4 to 0.6 of the four highest measured constants, those of Nb₂O₅, SrTa₂O₆, LaLuO₃ and a bismuth borate.", "electronic_dielectric_constant": 2.62, "static_dielectric_constant": 8.1, "mean_born_charges_e": {"Ca": 2.36, "O": -1.76, "Si": 3.13}}, "run_times": ["r²SCAN+rVV10 relaxation, perturbation theory with a field and Allen–Feldman sums in our DFT code (99 atoms): 374 s on 16 vCPUs (AMD EPYC)."]}